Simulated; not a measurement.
{"defect": "La in place of Hf", "place": "10.6 Å from the electrode's outer plane at interface 1, in the monoclinic HfO₂", "stack": "monoclinic HfO₂(010) between TiN(001) electrodes", "series": ["La in place of the oxide's cation, in a stack of monoclinic HfO₂(010) between TiN(001) electrodes, by its depth", "Impurities in place of the oxide's cation in the middle of the oxide, in a stack of monoclinic HfO₂(010) between TiN(001) electrodes, by the element", "La in place of the oxide's cation in the middle of the oxide, for monoclinic HfO₂ between electrodes, by the electrode"], "model": "The clean cell has 288 atoms and an area of 107 Å², with sides of 10.6 and 10.7 Å. It repeats the electrode and the oxide with no vacuum, so it's a shorted capacitor with two interfaces, whose outer planes of metal are 21.5 Å apart. The electrode is 5 atomic planes of rock-salt TiN(001). It's strained by +2.5% and −3.0% in the plane, to fit the oxide, which has r²SCAN's lattice. The oxide has its exact formula, with no further oxygen for the electrode. From interface 1 to 2, its planes of 8 cations have 12, 12, 16, 16, 16, 16, 13 and 11 O atoms before, between and after them. The electrode has drawn O outwards, so that the oxide's outer layers are rebuilt and have O vacancies of their own. The learned potential PET-MAD annealed its faces from 2200 K, with springs that kept the electrode whole and the layers from mixing. r²SCAN took the lowest of 3 such stacks, tried 14 local disturbances on it (none of the last round lowered it by over 0.06 eV), and relaxed its atoms and period. It is one model, and a real interface has many structures. ", "method": "Plane-wave PAW DFT, with waves that fade out about a cutoff of 510 eV and end at 561, a shifted 2×2×1 k-mesh and 0.2 eV of Gaussian smearing, extrapolated to none. The meta-GGA r²SCAN and the screened hybrid HSE06 each relaxed all the atoms, and the meta-GGA LAK is a single point on r²SCAN's structures. Each functional's last run had a search for lower electronic states, and a free spin unless a note says otherwise. A hybrid gives the oxide the widest gap of these, and is the least suited to the metal. The learned potential PET-MAD relaxed 14 starts at this site. r²SCAN relaxed 3 of the resulting forms, and then the lowest with its ions moved as for a higher and a lower charge. HSE06 began from r²SCAN's lowest, from any near rival of another charge, and with those moves if a level lay near the Fermi level. Before r²SCAN's lowest form was chosen, another learned potential relaxed 64 distortions of the best so far, which gave no new form to try. The lattice is the clean stack's. Every formation energy includes r²SCAN's step to a 4×4×1 mesh, which is +0.03 eV. The oxide's band edges are its bulk's in the same functional, lined up by the potential at its inner atoms. The cell is neutral, so any charge on the defect comes from the electrodes, whose Fermi level sets it. Every value is for this cell's 9.4 × 10¹³ defects per cm², with no correction to a lone defect. Inside the oxide that density favours smaller charges, lowers a positive defect's levels and raises a negative one's. No value has vibrations or temperature.", "known_errors": "Against 10 measured barriers for electrons, in stacks with stoichiometric interfaces, HSE06 was 1.34 eV off on average (42% of their size), mostly too low. That failed our check, as it did no better between like cases than predicting no change. Against 8 measured barriers for electrons, in stacks with oxidised interfaces, HSE06 was 0.80 eV off on average (25% of their size), mostly too low. That failed our check, as it did no better between like cases than predicting no change. A defect's shift of the barrier had the measured sign in 9 of 9 cases in HSE06, as a median over sites, though 7 of those medians were under 0.1 eV. No formation energy or size of a shift was checked. Where this model's barriers differ from a real gate's, a defect inside the oxide can take another charge there, and its energy differs by about its charge times that. In r²SCAN, doubling the cell's area (at one k-point) lowered the formation energies of charged defects inside the oxide by 0.07 to 0.21 eV in HfO₂ (four cases, averaging 3.5% of their mean size) and by 0.4 to 0.5 eV in SiO₂ (three, 23%). It moved two in amorphous Al₂O₃ by −0.1 and +0.7 eV, the second of which had rebuilt the small cell's glass, and two at an interface by up to 0.06 eV. A harder search, from other random starts, agreed within 0.02 eV in 22 of 23 sampled cases, and lowered one O vacancy in a glass by 1.4 eV (23%). Both used only PET-MAD. Further starts from another learned potential lowered 5 of 50 cases by over 0.1 eV, by a median of 0.4 eV (19%) and up to 4.8, and the method says whether this case had those. No search annealed, so a lower form can still be missed, above all in a glass.", "notes": ["The clean oxide has filled states of its own in its gap, 0.6 eV under the Fermi level in r²SCAN."], "conventions": "A formation energy exchanges atoms with double hcp La and hcp Hf. A solid element has its r²SCAN structure and no spin, and a hybrid's energy for a metal is a doubtful zero. Edges and peaks count from the Fermi level, and the near atoms' places from the defect, with z rising through the oxide from interface 1 to 2. The barrier runs from the Fermi level to the oxide's conduction edge, and HSE06's is for its own relaxed stack. The bands' shift fades towards a far electrode because the two are shorted. A peak is one in the density of Kohn–Sham states on the oxide's atoms near the defect, between −5 and +2.8 eV, and isn't a charge transition level. An orbital of both spins that lay wholly on those atoms would count as two states. The defect's charge state counts from the clean site, and is inferred from the count of electrons, the spin and the electrode's gain of Bader electrons, where those agree. Other charge states are given if they were found within 0.7 eV in r²SCAN, or 0.35 in HSE06. The electrode's gain is a tenth to four fifths of the charge, since the oxide's polarisation offsets part of it, and its outer layer can take part.", "the_site_in_the_clean_stack_in_r²SCAN": [{"atom": "Hf204", "bonds_angstrom": ["O 2.04", "O 2.05", "O 2.13", "O 2.14", "O 2.15", "O 2.22", "O 2.26"], "bader_charge": 2.73}], "formation_energy_eV": {"HSE06": 0.68, "LAK": 1.08, "r²SCAN": 0.83}, "inferred_charge_state": {"HSE06": "−1", "LAK": "−1", "r²SCAN": "−1"}, "agreement_of_the_functionals": {"formation_energy": "the same sign in all, with a spread of 0.40 eV, or 46% of its mean size"}, "relaxed_structure": {"HSE06": {"bonds_angstrom": {"La289": {"O212": 2.21, "O188": 2.27, "O216": 2.32, "O200": 2.4, "O190": 2.41, "O220": 2.43, "O194": 2.44}}, "largest_move_of_a_host_atom_angstrom": {"within 5 Å": 0.26, "beyond": 0.15}, "near_atoms_angstrom": {"La289": [0.0, 0.0, 0.0], "O212": [-0.13, -1.93, 1.07], "O188": [0.91, -1.01, -1.82], "O216": [1.37, 1.04, 1.55], "O200": [-1.99, -1.11, -0.74], "O190": [-1.39, 1.48, -1.28], "O220": [-1.49, 1.01, 1.63], "O194": [1.49, 1.5, -1.21], "Hf208": [-1.86, -2.79, 0.38], "Hf226": [0.02, 2.34, 2.54], "Hf184": [2.62, 0.05, -2.26], "Hf178": [0.02, 2.24, -2.66], "Hf205": [-2.65, 2.28, 0.35], "Hf183": [-2.72, 0.02, -2.24], "Hf206": [2.7, 2.31, 0.39], "O224": [2.58, -1.68, 1.83], "O209": [-0.89, 3.35, 1.02]}}, "r²SCAN": {"bonds_angstrom": {"La289": {"O212": 2.21, "O188": 2.28, "O216": 2.32, "O200": 2.41, "O190": 2.42, "O220": 2.43, "O194": 2.45}}, "largest_move_of_a_host_atom_angstrom": {"within 5 Å": 0.28, "beyond": 0.16}}}, "electrons": {"HSE06": {"oxide_edges_nearest_the_defect_in_the_clean_stack_eV": {"valence": -4.62}, "those_edges_as_the_layer_of_defects_shifts_them_eV": {"valence": -4.27, "conduction": 1.42}, "peaks_that_it_adds_in_that_gap": "none found", "bader_electrons_gained_by_the_electrode": -0.46, "bader_charges": {"La289": 2.18, "O212": -1.35, "O188": -1.35, "O216": -1.4, "O200": -1.35, "O190": -1.4, "O220": -1.39}, "their_changes_from_the_clean_stack": {"O212": 0.01, "O188": 0.02, "O216": 0.01, "O200": 0.01, "O190": 0.01, "O220": 0.02}, "spin_on_the_near_atoms_muB": 0.0, "shift_of_the_oxide's_bands_eV_by_distance_from_that_interface": {"5 Å": 0.21, "8 Å": 0.34, "11 Å": 0.35, "15 Å": 0.27, "17 Å": 0.18}}, "LAK": {"oxide_edges_nearest_the_defect_in_the_clean_stack_eV": {"valence": -3.95}, "those_edges_as_the_layer_of_defects_shifts_them_eV": {"valence": -3.56, "conduction": 1.24}, "peaks_that_it_adds_in_that_gap": "none found", "bader_electrons_gained_by_the_electrode": -0.45, "bader_charges": {"La289": 2.16, "O212": -1.35, "O188": -1.35, "O216": -1.4, "O200": -1.35, "O190": -1.4, "O220": -1.39}, "their_changes_from_the_clean_stack": {"O212": 0.02, "O188": 0.02, "O216": 0.02, "O200": 0.02, "O190": 0.01, "O220": 0.02}, "spin_on_the_near_atoms_muB": 0.0, "shift_of_the_oxide's_bands_eV_by_distance_from_that_interface": {"5 Å": 0.22, "8 Å": 0.36, "11 Å": 0.37, "15 Å": 0.28, "17 Å": 0.18}}, "r²SCAN": {"oxide_edges_nearest_the_defect_in_the_clean_stack_eV": {"valence": -3.8}, "those_edges_as_the_layer_of_defects_shifts_them_eV": {"valence": -3.44, "conduction": 1.14}, "peaks_that_it_adds_in_that_gap": "none found", "bader_electrons_gained_by_the_electrode": -0.42, "bader_charges": {"La289": 2.13, "O212": -1.32, "O188": -1.32, "O216": -1.37, "O200": -1.33, "O190": -1.38, "O220": -1.37}, "their_changes_from_the_clean_stack": {"O212": 0.01, "O188": 0.02, "O216": 0.01, "O200": 0.02, "O190": 0.01, "O220": 0.02}, "spin_on_the_near_atoms_muB": 0.0, "shift_of_the_oxide's_bands_eV_by_distance_from_that_interface": {"5 Å": 0.21, "8 Å": 0.34, "11 Å": 0.35, "15 Å": 0.26, "17 Å": 0.17}}}, "run_times": ["search of the defect's forms with the learned potential PET-MAD (288 atoms): 320 s on 16 vCPUs (AMD EPYC).", "relaxation with r²SCAN (288 atoms): 193 s on 16 vCPUs (AMD EPYC).", "single point with r²SCAN, 4 runs (288 atoms): 354 to 1,539 s each on 32 vCPUs (AMD EPYC).", "relaxation with r²SCAN, 5 runs (288 atoms): 541 to 953 s each on 32 vCPUs (AMD EPYC, Intel Xeon).", "relaxations with a learned potential, and not DFT (288 atoms): 8 s on one shared H100.", "single point with HSE06, 3 runs (288 atoms): 215 to 253 s each on one H200.", "relaxation with HSE06, 2 runs (288 atoms): 38 to 60 s each on one H200.", "single point with LAK, 2 runs (288 atoms): 1,003 to 1,060 s each on 32 vCPUs (AMD EPYC, Intel Xeon)."]}